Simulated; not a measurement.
{"formula": "Cs4(HSeO4)(HSO4)3", "space_group": "P1", "property": "effective masses", "method": {"name": "r²SCAN without spin–orbit coupling or phonons, as the bare bands' conductivity masses, averaged over each edge's carriers at 300 K", "program": "The DFT code and BoltzTraP2 26.3.1", "known_error": "We have no test on bands as narrow as its holes', whose masses depend strongly on the functional, and whose real carriers often hop as small polarons, while in our tests the electrons' masses of 12 semiconductors were 8% off HSE06's."}, "notes": ["A carrier's mass is the harmonic mean over directions.", "The distance to the next band is the least at one k-point, among the states within 0.1 eV of the edge.", "A density-of-states mass gives the effective density of states at 300 K, and can lie under the conductivity mass where a band isn't parabolic.", "Values are capped at 50 mₑ. A heavier mass is only rough, and the interpolation's noise can make it far too light.", "The remaining notes are on the crystal's structure and ground state.", "The gap in r²SCAN is typically 20 to 30% too narrow, by our tests."], "values": {"electron_mass_mₑ": 1.3, "electron_masses_by_direction_mₑ": {"at 18° from the normal to the bc plane": 1.1, "at 21° from b": 1.4, "at 15° from c": 1.5}, "electron_density_of_states_mass_mₑ": 1.2, "effective_density_of_conduction_states_at_300_K_per_cm3": 3.2e+19, "conduction_bottom_at": "Γ", "distance_to_the_next_conduction_band_eV": 1.7, "hole_mass_mₑ": 45, "hole_masses_by_direction_mₑ": {"at 3° from a": 26, "at 2° from the normal to the ab plane": 44, "at 2° from the normal to the ac plane": "over 50"}, "hole_density_of_states_mass_mₑ": 17, "effective_density_of_valence_states_at_300_K_per_cm3": 1.8e+21, "valence_top_at": "Γ", "distance_to_the_next_valence_band_eV": 0.01}, "structure": {"cell": {"a": 7.76, "b": 7.838, "c": 8.261, "alpha": 89.86, "beta": 89.66, "gamma": 69.37}, "sites": [["Cs", "1a", 0, 0, 0], ["Cs", "1a", 0.0777, 0.4301, 0.4891], ["Cs", "1a", 0.4916, 1.0038, 0.7525], ["Cs", "1a", 0.5804, 0.4259, 0.2508], ["H", "1a", 0.2397, 0.8458, 0.3363], ["H", "1a", 0.3235, 0.5958, 0.931], ["H", "1a", 0.7386, 0.8449, 0.4204], ["H", "1a", 0.8412, 0.5948, 0.8315], ["Se", "1a", 0.5641, 0.4662, 0.756], ["S", "1a", 0.0051, 0.9697, 0.4954], ["S", "1a", 0.0669, 0.4643, 0.9951], ["S", "1a", 0.5092, 0.9636, 0.2577], ["O", "1a", 0.0956, 0.0252, 0.6279], ["O", "1a", 0.1479, 0.3252, 0.8731], ["O", "1a", 0.1543, 0.8042, 0.4047], ["O", "1a", 0.1978, 0.5441, 0.0606], ["O", "1a", 0.3779, 0.8788, 0.2033], ["O", "1a", 0.4012, 0.6452, 0.8595], ["O", "1a", 0.4304, 0.1094, 0.3746], ["O", "1a", 0.4641, 0.4079, 0.6057], ["O", "1a", 0.6029, 0.0144, 0.1237], ["O", "1a", 0.6561, 0.8005, 0.3525], ["O", "1a", 0.6496, 0.3038, 0.8864], ["O", "1a", 0.7089, 0.5638, 0.6965], ["O", "1a", 0.8731, 0.8861, 0.5521], ["O", "1a", 0.9239, 0.6335, 0.9051], ["O", "1a", 0.9287, 0.1121, 0.3752], ["O", "1a", 0.9698, 0.4067, 0.1224]], "relaxed_in": "r²SCAN", "starting_structure": "a calculated one from the Materials Project"}, "ground_state": {"method": "r²SCAN", "program": "dft", "energy_above_hull_meV_per_atom": 1, "magnetic_order": "none"}, "notes_on_the_results": {"notes": ["Holes, whose edge lies at Γ: 25.9 mₑ at 3° from a, 43.9 at 2° from the normal to the ab plane and 210 at 2° from the normal to the ac plane, with a harmonic mean of 45.4. Their density-of-states mass, with all bands and valleys, is 17.0 mₑ. At the edge's own wavevector, the next band lies 0.09 eV lower. Among the states within 0.1 eV of the edge, that vertical distance falls to about 0.01 eV."]}, "run_times": {"this_property": ["r²SCAN single point with band energies, 5 runs (28 atoms, 3×3×3 k-mesh): from 22 s (bands at 93 k-points) to 93 s (bands at 320 k-points) on 16 vCPUs, summing to 3.9 min.", "BoltzTraP2, band interpolation and Boltzmann transport (28 atoms, 8 bands, 396 irreducible k-points): 5 s on 4 vCPUs (AMD EPYC).", "Together these used 62 vCPU-minutes."]}}